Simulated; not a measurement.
{"formula": "Na3Np2PuS6", "space_group": "C2/m", "property": "refractive index and optical absorption", "method": {"name": "r²SCAN by independent particles, moved to HSE06's gap, without excitons, local fields, phonons or spin–orbit coupling", "program": "dft", "known_error": "We have no test on magnets, and in our tests on 54 other crystals with direct gaps over 1.2 eV, it missed the refractive index measured below the gap by 3% on average."}, "notes": ["Spin–orbit coupling, which is left out, splits a partly filled f shell, and may change the gap and this spectrum markedly.", "The onsets share the error of HSE06's gap. We have no test on such magnets, and in our tests on four magnetic dioxides of actinides HSE06 missed the measured gap by 0.3 eV on average.", "Coordinates of k are in the reciprocal axes of the conventional cell.", "The remaining notes are on the crystal's structure and ground state.", "A partly filled 5f shell has several states in r²SCAN, and a calculation can end in one that is up to 0.1 eV per atom above the lowest, with another gap and another ranking of the magnetic orders.", "The ground state's moments on neptunium and plutonium are the spins alone, without the orbital moments that spin–orbit coupling brings. The real moments on neptunium and plutonium, and their order, may be quite different, or they may vanish.", "r²SCAN puts the filled 5f levels of neptunium and plutonium too high and the empty ones too low, so the real gap may be much wider than r²SCAN's.", "r²SCAN can choose the wrong magnetic order, or give one to a crystal that really has none."], "caution": "Some of these results are doubtful; see the notes after them.", "structure": {"cell": {"a": 7.096, "b": 12.257, "c": 7.016, "beta": 109.55}, "sites": [["Na", "2a", 0, 0, 0], ["Na", "4g", 0, 0.3339, 0], ["Np", "4h", 0, 0.1666, 0.5], ["Pu", "2d", 0, 0.5, 0.5], ["S", "4i", 0.2438, 0, 0.7315], ["S", "8j", 0.2448, 0.3336, 0.7325]], "relaxed_in": "r²SCAN", "starting_structure": "a calculated one from the Alexandria database"}, "values": {"refractive_index_at_long_wavelengths": 2.55, "electronic_permittivity": 6.5, "refractive_index_at_589_nm": 2.12, "refractive_index_at_589_nm_by_polarisation": {"along b": 1.35, "at 40° from c": 2.32, "at 21° from a": 2.81}, "birefringence_at_long_wavelengths": 0.559, "birefringence_at_589_nm": 1.461, "abbe_number": null, "onset_of_direct_absorption_at_1_per_μm_eV": 1.71, "onset_above_band_gap_eV": 0.4, "onset_of_direct_absorption_at_10_per_μm_eV": 1.87, "direct_absorption_at_589_nm_per_μm": 24, "efficiency_of_an_ideal_solar_cell_0.5_μm_thick_by_direct_absorption_percent": 20.2}, "ground_state": {"method": "r²SCAN", "program": "dft", "energy_above_hull_meV_per_atom": 0, "magnetic_order": "ferromagnetic", "kind_of_order_is_decided_in_this_method": false}, "notes_on_the_results": {"notes": ["Every transition is moved up by 1.03 eV, which makes the least direct gap 1.66 eV, as in HSE06. The band gap in HSE06 is 1.31 eV, and without phonons nothing is absorbed between the two.", "The transition across r²SCAN's least direct gap, at the zone-boundary point k = (0.5, 0.5, 0), is forbidden or nearly so: its Kane energy 2|p|²/m is under 0.01 eV. The first transition at that point whose mean Kane energy is 1 eV or more lies 0.73 eV higher.", "Some polarisation reaches 1 per μm at 1.68 eV, and at 1.89 eV all of them do, a spread of 0.21 eV. The first polarisation lies along a and the last perpendicular to the ab plane, 90° apart.", "Up to 9 eV, the mean ε₂, smoothed by 0.1 eV, has peaks of 8.9 at 2.0 eV and 6.0 at 5.4 eV.", "Light of 589 nm lies above the direct gap, so the index there is the real part of a complex one, which we haven't tested and which can change fast with the wavelength. The mean index doesn't rise from 656 nm to 486, where it is 4.36 and 2.18, so it has no Abbe number.", "Sunlight (AM1.5G) offers 35.7 mA/cm² above the band gap of 1.31 eV, of which a film 500 nm thick on a mirror, with no reflection at its front, absorbs 22.0 by direct transitions. With only the radiative loss of a perfect absorber with that gap, a film's efficiency would be 20.2%. With so indirect a gap a real film also absorbs with a phonon's help, as silicon does, and could be far more efficient. That is as uncertain as the absorption near the edge.", "The shift exceeds the gap that it corrects, so the strength of the absorption near the edge is uncertain. Where that absorption is strong, the index is uncertain too, even at long wavelengths. In a magnet one shift for all transitions is crude, and those within an ion's own shell, which colour many such crystals, are missing. With Np and Pu, spin–orbit coupling could lower the edge by anything from almost nothing to about 1.2 eV, and no value from this spectrum is corrected for that. If p, d or f levels of Np and Pu form a band edge, spin–orbit coupling mixes them, which can brighten a weak or forbidden transition, though not one that parity forbids, and can shrink the spread between polarisations. r²SCAN misplaces the f levels of Np and Pu, so the transitions from or to them are unreliable.", "The remaining notes are on the crystal's structure and ground state.", "The magnetic order is undecided, since the lowest states are too close to rank with confidence."]}, "run_times": {"this_property": ["HSE06 single point with band energies, 2 runs (12 atoms, 3×3×3 k-mesh, bands at 9 k-points, spin-polarised): 16 to 17 min each on 16 vCPUs (Intel Xeon).", "PBEsol+U single point, 2 runs (12 atoms, 8 k-points, spin-polarised): 16 s to 1.7 min each on 4 vCPUs (Intel Xeon).", "PBEsol+U search for the lowest filling of the orbitals (12 atoms, 8 k-points, spin-polarised, light settings): 3.2 min on 4 vCPUs (Intel Xeon).", "r²SCAN single point with independent-particle optics, 2 runs (12 atoms, 160 k-points, spin-polarised): 5.2 min (1 k-point for the optics, 55 empty bands) and 20 min (90 empty bands, k·p interpolation between the k-points) on 16 vCPUs (Intel Xeon).", "Together these used 16 vCPU-hours."]}}